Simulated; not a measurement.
{"material": "amorphous SiO₂/largely crystalline HfO₂ with an oxide layer of 50% Ta and 50% W, at 3.6×10¹⁴ cations/cm²", "family": "thinner and thicker dipole layers between amorphous silica and largely crystalline hafnia", "design": {"dopant": "W", "codopant": "Ta", "share": 50, "cations": 4}, "added_cations_1e14_per_cm2": {"Ta": 1.81, "W": 1.81}, "method": "Learned potentials made this structure. NEP89 quenched the two films, and PET-MAD relaxed them, and then, with every mass set to 25 u, melted the middle of the stack at 5000 K, held it at 3200 K for 4.5 ps, cooled it to 1400 K in 9 ps and then to 100 K, and relaxed it. r²SCAN at 500 eV (PAW, Γ point, dipole correction) then relaxed it for up to 12 steps, towards 0.12 eV/Å. Atoms tagged 0 stayed where the potentials put them, and those tagged 2 moved as one body. The undoped stacks' and crystalline oxides' values were calculated beforehand in the DFT code, with the same PAW files. A threshold shift is the vacuum step of a blank, which is the same stack with a layer of HfO₂, less this stack's. The blank's layer has as many cations as this one. What HSE06 adds to the blank is taken from a blank with eight. No cell was tested for whether bonds still join the silica to the hafnia.", "check_against_measurements": "At this dose the method failed its check. With La, Al and Y, mean shifts from the blank were 0.165 V off, where predicting no shift gives 0.166, though the three came out in the measured order. From the stack with no layer, which wasn't the check's zero, they were 0.05 V off. The measured values were interpolated or scaled from other doses, and the other elements and quantities are unchecked at this one. Measured with Ta alone, in other stacks: about +0.1 V from a cap of unknown dose (Sato et al., VLSI Symposium 2008). No measured shift was compared for W.", "limits": "There is no silicon channel, gate metal or fixed charge, and the layer was put at the interface by hand. The potentials have no explicit long-range electrostatics. PET-MAD's energies favour large dipoles more than r²SCAN's do, so it probably exaggerates differences between layers. The slab's free faces can set its gap. The melt's height is fixed by an assumed volume for each oxide, which the added thickness mostly repeats.", "note": "This is one small glass. Its step scatters from glass to glass by 0.6 to 1.2 V, depending on the layer, so only the mean of many is a prediction. A state's shares are as the DFT code divides it among the atoms, and another division would give other shares.", "zero_of_the_shifts": "The blank only adds HfO₂ to HfO₂, which should shift nothing, yet its vacuum step lies 0.21 ± 0.05 V from that of the stack with no layer, for an unknown cause. So the zero of these shifts is unsure by about that much, and those from the blank were mostly more negative than the measured ones. This layer's mean shift is negative from the blank and positive from the stack with no layer, so the calculation doesn't show which way it moves a threshold.", "threshold_shift_of_all_cells_V": {"mean": -0.165, "standard_error": 0.078, "cells": 126, "mean_from_the_stack_with_no_layer": 0.047}, "r2SCAN": {"vacuum_step_hafnia_less_silica_eV": -2.081, "slab_gap_eV": 2.795, "highest_filled_state_shares": {"O": 0.95, "Si": 0.02, "Hf": 0.03, "Ta": 0.0, "W": 0.0}, "lowest_empty_state_shares": {"O": 0.38, "Si": 0.01, "Hf": 0.05, "Ta": 0.05, "W": 0.51}, "threshold_shift_V": 1.165, "largest_force_left_eV_per_angstrom": 0.36, "dopants": {"Ta": {"effective_coordination_number": 4.67, "oxygen_bond_angstrom": 1.904, "share_of_its_oxygens_on_Si": 0.2, "share_of_its_oxygens_on_Hf": 0.6}, "W": {"effective_coordination_number": 4.45, "oxygen_bond_angstrom": 1.845, "share_of_its_oxygens_on_Si": 0.22, "share_of_its_oxygens_on_Hf": 0.44}}, "Si_O_Si_bridges": 43, "oxygens_on_one_Si": 10, "O_O_bonds": 0}, "structure_from_the_learned_potentials": {"cell_angstrom": [10.5, 10.5, 28.0], "elements": "O Si O O O O O O Si Si O O O Si O O O Si O O Si O O O Si Si O Si Si Si Si O O O O O O Si Si O Si O Si O O O O O Si Si O O O Si O O O Si O O Si O Si O O Si Si O O O O O Hf O O O Hf O O O O O O O O O Hf O Hf O O O O O O O Hf O O O O O Hf O Hf O O O Hf O Hf Hf Hf O O O Hf O Hf Hf O O O Hf Hf O Hf O Hf O O Hf O O O Hf O Hf Hf Hf O Hf O O Ta O O O O O O O W Ta W O O O O", "tags": "110000110001111101010001101100011000100010010101110001001001010101101000212111222211222212122122111221111212222212121111211221222122111112122111111111111111111", "positions_angstrom": [[9.676, 4.073, 11.982], [0.718, 1.242, 9.261], [7.84, 9.416, 5.614], [8.157, 5.403, 7.403], [1.144, 0.239, 5.861], [3.814, 4.537, 5.601], [6.827, 8.134, 9.884], [7.32, 0.59, 9.295], [5.002, 1.686, 6.136], [2.759, 5.348, 6.564], [5.724, 2.92, 5.39], [1.71, 3.071, 12.429], [5.311, 10.084, 10.482], [5.571, 0.898, 11.461], [7.582, 5.87, 11.331], [5.907, 9.048, 13.874], [7.448, 3.324, 8.912], [9.157, 5.42, 11.216], [1.737, 1.59, 7.983], [3.95, 7.538, 14.403], [8.158, 5.497, 5.776], [0.932, 2.723, 5.663], [3.029, 6.828, 5.982], [9.363, 5.127, 9.645], [9.596, 8.302, 11.69], [9.995, 9.21, 8.666], [9.631, 8.603, 10.103], [0.273, 2.854, 11.7], [6.322, 9.556, 6.18], [4.019, 7.942, 6.598], [8.679, 4.283, 8.454], [5.456, 5.77, 9.879], [9.918, 6.715, 11.834], [1.177, 5.092, 6.463], [6.14, 9.698, 7.798], [0.122, 8.522, 5.618], [10.218, 1.395, 12.244], [4.744, 5.787, 8.46], [5.435, 4.437, 5.845], [9.903, 0.354, 8.716], [6.404, 6.795, 10.722], [5.652, 0.36, 5.52], [0.051, 3.935, 6.241], [5.428, 7.117, 12.003], [9.838, 3.474, 7.635], [5.765, 2.17, 10.435], [8.956, 8.503, 7.654], [1.351, 0.312, 10.495], [0.831, 0.182, 12.071], [6.488, 2.002, 8.985], [4.578, 7.365, 8.035], [5.369, 8.294, 5.766], [9.338, 4.465, 5.287], [7.296, 9.699, 13.361], [8.583, 6.984, 5.376], [2.973, 9.179, 6.507], [0.356, 2.632, 10.06], [1.333, 9.26, 6.464], [5.412, 1.902, 7.682], [7.45, 3.283, 14.789], [9.041, 8.372, 6.032], [6.853, 0.493, 12.461], [1.845, 1.586, 6.363], [8.181, 8.703, 12.413], [5.596, 4.886, 7.407], [1.525, 4.384, 15.456], [6.435, 9.677, 9.375], [3.397, 1.702, 5.954], [0.225, 9.21, 12.36], [3.217, 5.222, 8.147], [0.969, 8.95, 8.021], [6.674, 5.241, 5.146], [6.371, 7.933, 22.427], [6.464, 7.923, 16.731], [10.327, 6.195, 22.801], [9.128, 6.268, 19.085], [7.816, 6.348, 17.427], [9.266, 2.672, 19.217], [2.269, 9.691, 22.848], [5.074, 9.682, 22.797], [2.588, 4.435, 21.024], [10.368, 4.446, 20.837], [6.056, 10.375, 16.225], [4.607, 2.115, 14.837], [2.27, 6.185, 22.842], [7.844, 0.936, 21.036], [6.37, 0.934, 22.424], [7.516, 9.687, 22.854], [10.478, 4.346, 18.779], [10.374, 0.938, 20.841], [3.99, 9.573, 19.179], [10.32, 2.698, 22.791], [2.593, 0.936, 21.033], [8.783, 0.536, 17.212], [5.124, 7.928, 20.839], [7.846, 7.94, 21.043], [2.569, 9.793, 17.557], [9.157, 4.545, 17.148], [8.112, 9.79, 14.842], [5.117, 4.432, 20.831], [2.264, 2.69, 22.843], [3.386, 9.927, 15.531], [5.426, 0.938, 18.766], [1.22, 9.72, 19.061], [2.975, 1.926, 13.572], [10.376, 7.952, 20.848], [8.902, 8.23, 17.201], [7.84, 4.442, 21.031], [3.708, 6.185, 21.314], [7.511, 2.687, 22.842], [8.958, 6.19, 21.327], [1.12, 4.439, 22.421], [2.511, 6.344, 17.42], [5.123, 0.929, 20.836], [1.921, 0.336, 13.232], [5.073, 6.178, 22.793], [5.331, 7.97, 18.704], [1.361, 4.403, 17.13], [10.49, 8.06, 18.755], [5.373, 4.358, 18.636], [5.069, 2.686, 22.79], [3.913, 6.178, 18.986], [1.413, 8.037, 17.18], [1.126, 7.94, 22.431], [1.12, 0.939, 22.425], [1.225, 2.701, 18.968], [3.709, 9.686, 21.319], [7.516, 6.184, 22.852], [8.953, 2.691, 21.317], [6.459, 6.285, 18.923], [10.326, 9.698, 22.812], [3.704, 2.686, 21.313], [3.886, 0.962, 17.508], [9.285, 9.7, 19.298], [6.616, 9.719, 18.526], [5.52, 3.663, 15.412], [4.118, 4.063, 17.009], [6.366, 4.435, 22.419], [10.385, 0.93, 18.753], [8.962, 9.691, 21.331], [2.594, 7.938, 21.036], [2.642, 2.556, 17.545], [3.929, 2.802, 19.228], [1.121, 6.185, 18.872], [8.797, 4.451, 15.317], [4.97, 4.827, 13.873], [6.528, 4.832, 16.881], [0.086, 4.356, 14.702], [6.367, 2.599, 18.434], [2.4, 5.72, 15.376], [1.317, 0.908, 17.192], [2.818, 5.96, 12.29], [7.76, 9.696, 16.71], [4.885, 8.938, 15.499], [4.236, 6.318, 13.153], [4.296, 1.298, 12.29], [2.208, 2.933, 15.314], [3.979, 7.993, 17.116], [8.233, 6.152, 15.237]]}, "structure_after_r2SCAN": {"cell_angstrom": [10.5, 10.5, 28.0], "elements": "O Si O O O O O O Si Si O O O Si O O O Si O O Si O O O Si Si O Si Si Si Si O O O O O O Si Si O Si O Si O O O O O Si Si O O O Si O O O Si O O Si O Si O O Si Si O O O O O Hf O O O Hf O O O O O O O O O Hf O Hf O O O O O O O Hf O O O O O Hf O Hf O O O Hf O Hf Hf Hf O O O Hf O Hf Hf O O O Hf Hf O Hf O Hf O O Hf O O O Hf O Hf Hf Hf O Hf O O Ta O O O O O O O W Ta W O O O O", "tags": "110000110001111101010001101100011000100010010101110001001001010101101000212111222211222212122122111221111212222212121111211221222122111112122111111111111111111", "positions_angstrom": [[9.507, 4.114, 11.916], [0.689, 1.283, 9.239], [7.84, 9.416, 5.614], [8.157, 5.403, 7.403], [1.144, 0.239, 5.861], [3.814, 4.537, 5.601], [6.733, 8.222, 9.94], [7.248, 0.64, 9.339], [5.002, 1.686, 6.136], [2.759, 5.348, 6.564], [5.724, 2.92, 5.39], [1.567, 3.156, 12.327], [5.18, 10.203, 10.446], [5.448, 1.055, 11.373], [7.451, 5.99, 11.402], [5.975, 9.363, 13.627], [7.448, 3.324, 8.912], [9.01, 5.501, 11.198], [1.737, 1.59, 7.983], [3.646, 8.487, 13.918], [8.158, 5.497, 5.776], [0.932, 2.723, 5.663], [3.029, 6.828, 5.982], [9.26, 5.214, 9.641], [9.595, 8.376, 11.669], [9.995, 9.21, 8.666], [9.665, 8.563, 10.078], [0.13, 2.91, 11.619], [6.322, 9.556, 6.18], [4.019, 7.942, 6.598], [8.679, 4.283, 8.454], [5.42, 5.802, 9.894], [9.773, 6.77, 11.894], [1.177, 5.092, 6.463], [6.14, 9.698, 7.798], [0.122, 8.522, 5.618], [10.074, 1.44, 12.14], [4.744, 5.787, 8.46], [5.435, 4.437, 5.845], [9.903, 0.354, 8.716], [6.248, 6.895, 10.772], [5.652, 0.36, 5.52], [0.051, 3.935, 6.241], [5.18, 7.314, 11.936], [9.838, 3.474, 7.635], [5.58, 2.298, 10.327], [8.956, 8.503, 7.654], [1.333, 0.404, 10.488], [0.754, 0.28, 12.038], [6.443, 2.048, 8.974], [4.578, 7.365, 8.035], [5.369, 8.294, 5.766], [9.338, 4.465, 5.287], [7.349, 10.044, 13.125], [8.583, 6.984, 5.376], [2.973, 9.179, 6.507], [0.246, 2.679, 9.986], [1.333, 9.26, 6.464], [5.412, 1.902, 7.682], [7.287, 4.192, 14.334], [9.041, 8.372, 6.032], [6.857, 0.8, 12.228], [1.845, 1.586, 6.363], [8.206, 8.961, 12.282], [5.596, 4.886, 7.407], [1.425, 5.145, 14.928], [6.341, 9.74, 9.39], [3.397, 1.702, 5.954], [0.252, 9.262, 12.321], [3.217, 5.222, 8.147], [0.969, 8.95, 8.021], [6.674, 5.241, 5.146], [6.192, 8.799, 21.949], [6.281, 8.723, 16.371], [10.148, 7.06, 22.322], [8.986, 7.064, 18.615], [7.637, 7.153, 16.972], [9.089, 3.537, 18.734], [2.09, 10.557, 22.37], [4.895, 10.548, 22.319], [2.409, 5.301, 20.546], [10.189, 5.312, 20.359], [6.005, 11.127, 15.7], [4.492, 2.797, 14.714], [2.091, 7.051, 22.363], [7.664, 1.802, 20.558], [6.19, 1.8, 21.946], [7.336, 10.553, 22.375], [10.278, 5.216, 18.278], [10.195, 1.803, 20.362], [3.805, 10.389, 18.702], [10.141, 3.564, 22.313], [2.414, 1.802, 20.554], [8.642, 1.456, 16.715], [4.945, 8.793, 20.36], [7.667, 8.806, 20.564], [2.407, 10.622, 17.086], [8.961, 5.359, 16.635], [8.126, 10.376, 14.561], [4.938, 5.298, 20.353], [2.084, 3.556, 22.364], [3.382, 10.867, 15.106], [5.245, 1.829, 18.306], [1.038, 10.56, 18.573], [2.888, 2.12, 13.548], [10.197, 8.818, 20.37], [8.759, 9.012, 16.816], [7.661, 5.308, 20.552], [3.529, 7.05, 20.836], [7.332, 3.553, 22.364], [8.779, 7.056, 20.848], [0.941, 5.305, 21.942], [2.374, 7.137, 16.971], [4.944, 1.795, 20.358], [1.767, 0.548, 13.226], [4.894, 7.044, 22.314], [5.166, 8.8, 18.254], [1.19, 5.343, 16.579], [10.345, 8.891, 18.273], [5.193, 5.242, 18.184], [4.89, 3.551, 22.311], [3.742, 7.063, 18.541], [1.275, 8.84, 16.712], [0.947, 8.806, 21.952], [0.941, 1.805, 21.947], [1.046, 3.597, 18.451], [3.53, 10.552, 20.841], [7.337, 7.049, 22.373], [8.774, 3.557, 20.839], [6.308, 7.129, 18.525], [10.146, 10.564, 22.333], [3.525, 3.552, 20.834], [3.689, 1.806, 17.115], [9.09, 10.566, 18.791], [6.438, 10.611, 18.078], [5.38, 4.412, 15.047], [3.87, 5.03, 16.602], [6.187, 5.3, 21.941], [10.206, 1.794, 18.254], [8.783, 10.556, 20.853], [2.415, 8.804, 20.557], [2.489, 3.412, 17.084], [3.778, 3.665, 18.77], [0.996, 7.014, 18.416], [8.679, 5.324, 14.783], [4.492, 5.371, 13.573], [6.29, 5.726, 16.454], [-0.012, 5.174, 14.214], [6.154, 3.473, 17.842], [2.355, 6.457, 14.715], [1.158, 1.74, 16.727], [2.44, 6.689, 11.874], [7.65, 10.53, 16.385], [4.777, 9.656, 15.064], [3.693, 6.919, 13.004], [4.24, 1.395, 12.342], [2.068, 3.67, 14.952], [3.816, 8.798, 16.636], [8.086, 7.021, 14.816]]}, "run_times": ["melt and quench of 2 cells with the learned potential PET-MAD, 64 runs (159 atoms): 2,509 to 5,052 s each on 4 vCPUs (AMD EPYC, Intel Xeon).", "r²SCAN relaxation, 128 runs (159 atoms): 104 to 680 s each on 16 vCPUs (AMD EPYC, Intel Xeon).", "HSE06 single point, 4 runs (159 atoms): 399 to 726 s each on 16 vCPUs (AMD EPYC)."]}